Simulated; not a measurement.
{"fragment": "SiH2CH3", "formula": "SiCH5", "covered_by": "C6H6*, 3 in the cell, or 1.7 a nm²", "abbreviations": {"C6H6": "benzene, C6H6"}, "face": "C54-TiSi₂(111)", "about": "Part of a network of reactions for the thermal atomic layer deposition of TiSi2 on itself. The slab was cut from the crystal at rev-vdW-DF2's lattice (a = 4.805, b = 8.267, c = 8.541 Å), and is 6.9 Å thick, with its lowest 42% of atoms held and Si outermost. In rev-vdW-DF2 it had the lowest surface energy of 26 endings of 9 low-index faces that aren't polar, each in its smallest cell, at chemical potentials midway between those of the film's equilibria with its two neighbouring solids. In rev-vdW-DF2's tests of this slab with Cl, CO and an adatom, a finer k-mesh than the energies' moved an energy of adsorption by up to 0.01 eV (1.1%), a wider cell (where the site was the same) by 0.006 eV (0.5%), and more held layers by 0.04 eV (3.5%), where the percentages are of those energies' mean size. The film is taken to be this form of the crystal, though it may grow in another, or be amorphous.", "method": "Plane-wave PAW DFT in our DFT code. rev-vdW-DF2 made the structures and vibrations, from starts that learned potentials proposed, and r²SCAN+rVV10, optB88-vdW and RPBE are single points on those structures. optB88-vdW is close kin to rev-vdW-DF2, so their agreement shows little. RPBE has no dispersion, so it binds large fragments too weakly, to the slab and to each other. A star marks what is adsorbed. Energies are electronic, with no zero-point energy unless they say so. PET-MAD ran with D3 dispersion. The slab is Ti32Si64, with its lowest 40 atoms held, in a cell of 1.82 nm² by 25 Å, with a dipole correction. Its k-mesh is 2×2 shifted for structures and 2×2 shifted for energies, which are extrapolated from a Gaussian smearing of 0.2 eV. Each energy had a search for lower electronic states. rev-vdW-DF2's also tested for a magnet, and the other methods have spin only where it found one. In a bond or a structure the slab's atoms are marked (s) and the layer's (l), and z is from the slab's highest atom under the layer alone. Atoms count as bonded within 1.22 times the sum of their covalent radii plus 0.1 Å, and hollows of different stacking aren't told apart. Wavenumbers are with the slab held still, so by the reduced mass the stretch of a bond to one of its atoms is too low, by up to about half where that atom is much the lighter. The layer is held still too, so the stretch of a heavy atom's bond to one of its light atoms can be several times too low. The layer's copies are spectators, and whatever the equation names is added to them. Every structure has that same count, which stay whole on the slab but are arranged anew, and its energy is taken against the layer alone, as its own search arranged it, which needn't be the lowest way. What is added can squeeze the spectators into the rest of a small cell, which can cost more than on a wide face at this coverage. Only a metal atom that is added, bare or in a complex, may bond to spectators, and not if one of its ligands is their like. Any other bond to one counts as another species, and so as another step. Whether such a layer would form, or last at a process's temperature, isn't tested here.", "the_layer_alone_in_rev-vdW-DF2": {"copies_by_their_bonds": {"no bond to the slab": 3}}, "known_errors": ["Against 9 binding energies of H, O and small molecules on Ru, Rh and Ir, derived from measurements, the mean absolute error was 0.33 eV (29% of the mean size) in rev-vdW-DF2, 0.49 (43%) in r²SCAN+rVV10, 0.33 (29%) in optB88-vdW and 0.29 (25%) in RPBE. In rev-vdW-DF2, all of them were too strong. RPBE's error is mostly that of NH₃ and two alkanes, which it binds too weakly or not at all. In rev-vdW-DF2, 7 differences between them of over 0.2 eV (0.61 on average) were 25% off, and 100% had the right sign. So rev-vdW-DF2 missed our pass mark (0.2 eV and 25%, with differences under 50% off and 85% right in sign). Trends between faces are barely tested. No measured case had a halogen, a precursor or a large ligand, or was on Mo or a compound.", "That check is of clean faces. Among spectators only two values were checked, water's binding among O on Ru and CO's barrier to burning among O on Rh (with 0.44 of a layer, against the measured 0.5), and the mean absolute error was 0.18 eV (20% of the mean size) in rev-vdW-DF2, 0.33 (37%) in r²SCAN+rVV10, 0.18 (21%) in optB88-vdW and 0.27 (30%) in RPBE. These are too few for a pass.", "A lower arrangement may exist. A fragment that is no step's reactant has seldom had such a start.", "Of 161 random states and tops on covered faces, a search twice as long from another seed found one lower by over 0.1 eV for 29 (18%), by 1.12 eV at most, and only a higher one for 25. It found one for 1 of the 2 that had none.", "In 14 random cases with no spin in the narrower cells, VASP's r²SCAN+rVV10 gave the saddles' heights over their two ends within 0.008 eV of this program's on average (1.0% of their mean size), and 0.04 eV at worst."], "search": "The learned potential PET-MAD relaxed 72 starts, and then 32 changes to the lowest. Some were set aside, as it bonded to a spectator (8 starts). Another learned potential relaxed the lowest again. DFT relaxed 4 of the proposed structures.", "reaction": "CH4(g) + SiH4(g) → SiH2CH3* + 1.5 H2(g)", "its_energy_eV": {"covered": {"rev-vdW-DF2": -0.32, "r²SCAN+rVV10": -0.32, "optB88-vdW": -0.31, "RPBE": 0.38, "range": "0.70 eV, 211% of their mean size (0.01 eV without RPBE)", "signs": "differ, but only by RPBE's"}, "clean": {"rev-vdW-DF2": -0.29, "r²SCAN+rVV10": -0.3, "optB88-vdW": -0.25, "RPBE": 0.34}}, "rise_from_the_clean_face_eV": {"rev-vdW-DF2": -0.03, "r²SCAN+rVV10": -0.02, "optB88-vdW": -0.06, "RPBE": 0.04, "range": "0.10 eV, of values near zero (0.04 eV without RPBE)", "signs": "differ, but only by RPBE's"}, "in_rev-vdW-DF2": {"bonded": "Si to 1 Si and 1 Ti; H to 1 Ti", "bonded_on_the_clean_face": "Si to 1 Si and 1 Ti; H to 1 Ti", "bonds_to_the_slab_Å": {"Si5–Si(s)": [2.3], "Si5–Ti(s)": [2.85], "H7–Ti(s)": [1.96]}, "own_bonds_Å": {"C1–H2": 1.1, "C1–H3": 1.1, "C1–H4": 1.1, "C1–Si5": 1.88, "Si5–H6": 1.5, "Si5–H7": 1.57}, "bader_charge_e": -0.08, "bader_charges_e": {"C1": -0.72, "H2": 0.02, "H3": 0.02, "H4": 0.03, "Si5": 1.87, "H6": -0.64, "H7": -0.66}, "work_function_eV": {"the_layer_alone": 4.35, "with_it": 4.27}, "wavenumbers_cm-1": "64 89 126 151 190 292 439 592 676 704 769 855 1143 1229 1396 1401 1671 2114 2938 3013 3023", "to_the_nearest_spectators_Å": ["H6–H(l) 2.35", "H3–H(l) 2.55", "H7–H(l) 3.12"], "structure_Å": "C1 0.00 0.00 2.80; H2 0.95 0.36 3.23; H3 -0.69 -0.22 3.63; H4 -0.43 0.80 2.18; Si5 0.28 -1.54 1.77; H6 0.67 -2.71 2.62; H7 1.63 -1.35 0.98; Ti(s) 1.18 -1.27 -0.93; Si(s) -1.21 -2.08 0.10; H(l) -0.72 -4.47 3.33; H(l) -2.67 1.39 3.70; H(l) 4.22 -2.14 2.52"}, "notes": ["Some of the clean face's values are from a cell of another width."], "run_times": ["a search for a fragment's layers with the learned potential PET-MAD (192 atoms): 5,663 s on 16 vCPUs (AMD EPYC).", "anneals by molecular dynamics, and relaxations with a learned potential, and not DFT (132 atoms): 143 s on one shared H100.", "relaxations with a learned potential, and not DFT, 2 runs (132 to 139 atoms): 3 to 4 s each on one shared H100.", "rev-vdW-DF2 relaxation of a slab in our DFT code, 8 runs (132 to 139 atoms): 192 to 746 s each on 16 vCPUs (AMD EPYC, Intel Xeon).", "rev-vdW-DF2 single point on a slab in our DFT code, with a search for lower electronic states, 3 runs (132 to 139 atoms): 32 to 461 s each on 16 vCPUs (AMD EPYC, Intel Xeon).", "a search for a fragment's poses with the learned potential PET-MAD (103 atoms): 246 s on 16 vCPUs (AMD EPYC).", "a search for a fragment's poses among spectators with the learned potential PET-MAD (139 atoms): 685 s on 16 vCPUs (AMD EPYC).", "r²SCAN+rVV10 single point on a slab in our DFT code, with a search for lower electronic states, 2 runs (132 to 139 atoms): 100 to 161 s each on 16 vCPUs (AMD EPYC).", "optB88-vdW single point on a slab in our DFT code, with a search for lower electronic states, 2 runs (132 to 139 atoms): 52 to 72 s each on 16 vCPUs (AMD EPYC, Intel Xeon).", "RPBE single point on a slab in our DFT code, with a search for lower electronic states, 2 runs (132 to 139 atoms): 35 to 50 s each on 16 vCPUs (AMD EPYC).", "rev-vdW-DF2 force constants of an adsorbate by finite differences in our DFT code, 2 runs (139 atoms): 454 to 722 s each on 16 vCPUs (Intel Xeon)."]}